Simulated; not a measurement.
{"formula": "Ba2SnSbP", "space_group": "P2_1/m", "property": "band gap under pressure", "method": {"name": "r²SCAN+rVV10, from cells of slightly less and more volume with the shape and atoms relaxed, at 0 K", "program": "dft", "known_error": "In our tests of r²SCAN on nine mostly stiff crystals without moments, the gap's dE/d ln V was on average 1.0 eV from the measured one and its dE/dP 7 meV per GPa, though a soft crystal's error per GPa can be many times that."}, "notes": ["The slopes leave out spin–orbit coupling, which can change them."], "caution": "Some of these results are doubtful; see the notes after them.", "values": {"gap_slope_with_pressure_meV_per_GPa": -13.5, "gap_slope_with_log_volume_eV": 0.38, "least_direct_gap_slope_with_log_volume_eV": 0.4, "hydrostatic_bulk_modulus_GPa": 28.4}, "structure": {"cell": {"a": 7.829, "b": 4.581, "c": 10.985, "beta": 108.64}, "sites": [["Ba", "2e", 0.2207, 0.25, 0.388], ["Ba", "2e", 0.2229, 0.25, 0.9827], ["Sn", "2e", 0.4982, 0.25, 0.7966], ["Sb", "2e", 0.6952, 0.25, 0.3485], ["P", "2e", 0.8293, 0.25, 0.8177]], "relaxed_in": "r²SCAN+rVV10", "starting_structure": "a calculated one from the Alexandria database"}, "ground_state": {"method": "r²SCAN+rVV10", "program": "dft", "energy_above_hull_meV_per_atom": 45, "band_gap_eV": 0.08, "band_gap_with_spin_orbit_eV": 0.07, "magnetic_order": "none"}, "notes_on_the_results": {"notes": ["With 1% less and more volume (steps of 0.01 in ln V), and the shape and atoms relaxed, the pressure changes by +0.29 and −0.28 GPa, which is a bulk modulus of 28.4 GPa. Each 1% of volume changes a by 0.04%, b by 0.27% and c by 0.77%, and the angles too.", "The r²SCAN+rVV10 gap changes by −2 meV when squeezed and by +6 meV when stretched, so dE/d ln V is 0.38 eV and dE/dP is −13.5 meV per GPa. The two sides differ, so that slope is rough.", "The least direct gap changes by −4 meV when squeezed and by +4 meV when stretched, so its dE/d ln V is 0.40 eV and its dE/dP is −14.0 meV per GPa.", "In this method a strain lowers the structure's energy, so it is mechanically unstable, and these results are for it with its symmetry kept.", "A slope of under 1 eV in the volume is within the method's error, so even its sign is unsure.", "The remaining notes are on the crystal's structure and ground state.", "In r²SCAN+rVV10, a gap as narrow as this crystal's is often half the real one, or less."]}, "run_times": {"this_property": ["r²SCAN+rVV10 relaxation in a fixed cell, 9 runs (10 atoms, 96 k-points): from 6 s (1 step) to 30 s (5 steps) on 16 vCPUs, summing to 3.1 min.", "r²SCAN+rVV10 single point with band energies, 3 runs (10 atoms, 60 k-points): from 9 s (bands at 115 k-points) to 27 s (bands at 116 k-points) on 16 vCPUs, summing to 52 s.", "Together these used 64 vCPU-minutes."]}}